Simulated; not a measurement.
{"title": "First ligand exchange, on α-cristobalite SiO₂(101) with 4.9 single silanols per nm²: SiMe(OMe)₃ binds at O–H and loses OMe as MeOH, helped by one NH₃ from the gas, which passes the proton on", "sort": "first ligand exchange", "process": "Steps of this sort occur in a precursor's half-cycle of atomic layer deposition. These molecules and this surface are one of many combinations that were calculated for comparison, and need not be a working process.", "equation": "O–H* + SiMe(OMe)₃ + NH₃ → O–SiMe(OMe)₂* + MeOH + NH₃", "notation": "A star marks what is bound to the surface. Me is methyl and OMe is methoxo. Energies from the gas include the helping molecule's own adsorption.", "surface": "α-cristobalite SiO₂(101) with 4.9 single silanols per nm²", "molecules": ["SiMe(OMe)₃, trimethoxy(methyl)silane", "NH₃, ammonia", "MeOH, methanol"], "series": [{"series": "on α-cristobalite SiO₂(101) with 4.9 single silanols per nm²: a precursor of Si binds at O–H and loses OMe as MeOH, helped by one NH₃ from the gas, which passes the proton on", "what_changes": "the rest of the precursor", "here": "SiMe(OMe)₃"}, {"series": "on α-cristobalite SiO₂(101) with 4.9 single silanols per nm²: SiMe(OMe)₃ binds at O–H and loses OMe as MeOH, with or without a helper, whose own adsorption counts in energies from the gas", "what_changes": "the helping molecule", "here": "one NH₃ from the gas, which passes the proton on"}], "method": {"slab": "The slab was cut from the bulk crystal, with two sheets of tetrahedra. Its lowest layers are held at the bulk's places, and their cut bonds are capped with H. Its top was annealed with the learned potential PET-MAD-S 1.6, and r²SCAN+rVV10 then chose among several forms. The cell has r²SCAN+rVV10's own lattice constants. For this record DFT relaxed all but the 40 held atoms of the slab's 112 (Si₃₂H₁₆O₆₄), in a periodic cell of 12.86 by 12.86 Å at 99° (1.63 nm²) that is 27.5 Å high. Any DFT that went into making the slab beforehand, as for its lattice constants, was done in our DFT code, another plane-wave PAW code.", "dft": "Plane-wave PAW DFT in VASP 6.6.1, with a cutoff of 500 eV, the Γ point alone, Gaussian smearing of 0.01 eV and a dipole correction. Each gas is one molecule in a box, at the same cutoff. The PAW datasets are VASP's C_GW_new, H_GW, N_GW_new, O_GW_new and Si, whose projectors are applied in real space on slabs. Structures were converged on r²SCAN+rVV10's own forces, to 0.03 eV/Å unless a doubt says otherwise, by our optimiser, in which a learned potential only chooses the next point. Each energy is then a single point from a fresh start, with its total moment held at a whole number. Where a closed shell on a slab had orbitals that polarise easily, or a narrow gap, a start with opposed moments was tried too, and a triplet if that won, if the gap was narrow or, in r²SCAN+rVV10, if one atom had filled and empty levels close together. A molecule with a small gap was tried at other total moments. Other methods began from r²SCAN+rVV10's moments, and on a slab kept an open shell's total. The lowest state is given, and that search can miss a lower one. The values in HSE06-D3(BJ), rev-vdW-DF2 and RPBE are such single points on r²SCAN+rVV10's structures, and not those methods' own minima or saddles. RPBE has no dispersion term, so can put a state that dispersion binds, as it does a large adsorbed molecule, far too high. Short launches in RPBE start each run, seed its spins, and print the charges of r²SCAN+rVV10's orbitals, which they then hold still. Their energies and forces, of which VASP can warn, aren't used.", "search": "Paths were searched with the potential PET-MAD (PET-MAD-S 1.6, learned from r²SCAN without spin), with D3(BJ) added. From 4 choices of reacting atoms it relaxed 224 poses with the bonds half made, tried to climb from 35 of them to saddles, and drove the bonds from 20 other starts, and found 11 paths, repeats included. A second learned potential made 184 further searches for saddles and relaxed 200 poses of the adsorbed gas. 6 of the lowest paths were then tried in DFT. A path, or another reaction altogether, may exist."}, "known_errors": ["This sort of step missed our check against measurements. Against 4 measured apparent activation energies, of silanes with silica's OH and of water with Al–CH₃, with zero-point terms added, r²SCAN+rVV10 was off by 0.27 eV on average (31% of their mean size), and too low in 2. On the same structures the error was 0.26 eV (30%) in HSE06-D3(BJ), 0.28 eV (33%) in rev-vdW-DF2, 0.48 eV (56%) in RPBE. Of 5 differences over 0.3 eV between those cases, r²SCAN+rVV10 had the right sign in 3, and was off by 0.45 eV (55%) on average. One reference was measured in supercritical CO₂, and one is our slope through two measured rates. No barrier of a metal precursor, or on a nitride, was checked. As a rough test of energies, one molecule's ligand exchanges in r²SCAN+rVV10 released this share of a whole cycle's measured heat, which includes the film's condensation: 72% for Al₂O₃. These checks, and any counts of repeated searches, are from calculations in our DFT code, another code. On our DFT code's structures for 81 cases, VASP's barriers and energies differed from that code's by a mean 0.016 eV in r²SCAN+rVV10 (1.4% of their mean size), by 0.009 eV or less in HSE06-D3(BJ) and RPBE (under 1%), and by 0.031 eV in rev-vdW-DF2 (3%). In the 38 quickest of 64 cases that were repeated whole, r²SCAN+rVV10's values differed by a median 0.013 eV (1%). But three of those searches ended with another path or site, and had values up to fourfold, or 1.5 eV, apart.", "In 97 random steps of this kind, searched with one potential, a second search with twice the tries found a path more than 0.1 eV lower, or one with no barrier, in 16, where barriers averaged 0.9 eV. Three slower ones hadn't ended, and neither search can find a mechanism that wasn't among its routes.", "In our DFT code, a finer k-mesh moved barriers and reaction energies by under 0.01 eV on average (under 1%), and by 0.17 eV at most.", "Energies are electronic ones, extrapolated to no smearing, with no zero-point, thermal or entropy terms and no spin–orbit coupling. They hold for this slab and coverage, and the slab's size wasn't varied for this case."], "reacting_bonds": {"where_the_product's_search_began": "at an OH bonded to one Si, with that group's own hydrogen, with NH₃ passing the proton on", "bonds_to_form": ["H102–N133", "H134–O119", "Si113–O98"], "bonds_to_break": ["N133–H134", "O98–H102", "Si113–O119"]}, "outcome": "No path for this step was found, so the barrier is unknown. One search ended thus: “The search hadn't ended after 277 DFT calculations.” The product is the lowest that a separate search with the potential found, relaxed by DFT.", "values": [{"quantity": "barrier", "definition": "No path was found.", "eV": null}, {"quantity": "adsorption energy", "definition": "The energy of the adsorbed complex less that of the reactants apart. It's negative where the gas binds, before it reacts. Only places near the reacting sites were searched.", "eV": {"r²SCAN+rVV10": -1.74, "HSE06-D3(BJ)": -1.75, "rev-vdW-DF2": -1.63, "RPBE": -0.22}, "agreement": "The slab's 3 methods with dispersion agree on the sign, and span 0.12 eV, or 7% of r²SCAN+rVV10's value. RPBE, without dispersion, has the same sign as r²SCAN+rVV10."}, {"quantity": "reaction energy", "definition": "The energy of the products apart less that of the reactants apart. It's negative where the step releases energy.", "eV": {"r²SCAN+rVV10": -0.83, "HSE06-D3(BJ)": -0.94, "rev-vdW-DF2": -0.78, "RPBE": -0.22}, "agreement": "The slab's 3 methods with dispersion agree on the sign, and span 0.16 eV, or 19% of r²SCAN+rVV10's value. RPBE, without dispersion, has the same sign as r²SCAN+rVV10."}], "notes": ["HSE06-D3(BJ)'s exact exchange is on VASP's coarser grid (PRECFOCK = Fast). "], "states": {"about": "All of these are r²SCAN+rVV10's, unless a key names another method. An atom's number is its place in the cell, and a bonded neighbour is any atom within about 1.3 times the sum of the covalent radii, which at a saddle can be a mere contact. Energies count from the surface before the step, with any arriving gas far away. Stiff vibrations are the harmonic ones above 1300 cm⁻¹, of the atoms around the reacting bonds alone. A slab's gap and edges are those of the whole thin slab at its k-points, surface states and underside included, so they aren't the material's own. Where a molecule has no bound empty level, its LUMO is a state of its box. The dipole is the whole cell's, and is positive where its positive end is on top. Bader's charges are from VASP's smooth valence density, in basins that critic2 found, and in tests lay up to 0.23 e from those of our DFT code (about 6% of Si's, and 10% of H's). ", "in_order": [{"state": "the surface before the step", "is": "a minimum", "lengths_Å": {"O98–H102": 0.97}, "stiff_vibrations_per_cm": [3706], "bonded_neighbours_Å": {"O98": "H102 0.97, Si74 1.63", "H102": "O98 0.97"}, "bader_charges_e": {"O98": -1.5, "H102": 0.7}, "gap_eV": {"r²SCAN+rVV10": 6.71, "HSE06-D3(BJ)": 7.75}, "band_edges_from_the_vacuum_eV": {"r²SCAN+rVV10": {"highest_filled": -8.31, "lowest_empty": -1.6}, "HSE06-D3(BJ)": {"highest_filled": -9.2, "lowest_empty": -1.44}}, "dipole_e_Å": -0.1}, {"state": "the first arriving gas", "is": "a molecule of SiC₄H₁₂O₃", "lengths_Å": {"Si113–O119": 1.63}, "bonded_neighbours_Å": {"Si113": "O124 1.63, O119 1.63, O129 1.64, C114 1.85", "O119": "C118 1.42, Si113 1.63"}, "bader_charges_e": {"Si113": 3.12, "O119": -1.38}, "homo_lumo_gap_eV": {"r²SCAN+rVV10": 6.63, "HSE06-D3(BJ)": 7.18}}, {"state": "the second arriving gas", "is": "a molecule of NH₃", "lengths_Å": {"N133–H134": 1.01}, "stiff_vibrations_per_cm": [1663, 1665, 3449, 3570, 3574], "bonded_neighbours_Å": {"N133": "H135 1.01, H134 1.01, H136 1.01", "H134": "N133 1.01"}, "bader_charges_e": {"N133": -1.23, "H134": 0.41}, "homo_lumo_gap_eV": {"r²SCAN+rVV10": 6.21, "HSE06-D3(BJ)": 6.75}}, {"state": "the adsorbed complex", "is": "a minimum off the path, the lowest that was found with the gas whole, which may lie at another site", "energy_eV": -1.74, "lengths_Å": {"H134–O119": 3.53, "N133–H134": 1.02, "Si113–O119": 1.65, "N133–H109": 1.64, "O119–H102": 1.71}, "bonded_neighbours_Å": {"H102": "O98 0.99", "H109": "O105 1.02", "Si113": "O129 1.63, O124 1.65, O119 1.65, C114 1.84", "O119": "C118 1.44, Si113 1.65", "N133": "H136 1.01, H134 1.02, H135 1.02", "H134": "N133 1.02"}, "bader_charges_e": {"H102": 0.68, "H109": 0.69, "Si113": 3.09, "O119": -1.38, "N133": -1.32, "H134": 0.46, "sum over the atoms from the gas": 0.13}, "gap_eV": {"r²SCAN+rVV10": 5.92, "HSE06-D3(BJ)": 6.78}, "dipole_e_Å": 0.69}, {"state": "the surface after the step", "is": "a minimum", "lengths_Å": {"Si113–O98": 1.62}, "stiff_vibrations_per_cm": [1441, 1443, 3027, 3109, 3112], "bonded_neighbours_Å": {"O98": "Si74 1.61, Si113 1.62", "Si113": "O98 1.62, O129 1.64, O124 1.64, C114 1.84"}, "bader_charges_e": {"O98": -1.64, "Si113": 3.11}, "gap_eV": {"r²SCAN+rVV10": 6.45, "HSE06-D3(BJ)": 7.37}, "band_edges_from_the_vacuum_eV": {"r²SCAN+rVV10": {"highest_filled": -7.42, "lowest_empty": -0.97}, "HSE06-D3(BJ)": {"highest_filled": -8.25, "lowest_empty": -0.88}}, "dipole_e_Å": 0.48}, {"state": "the first leaving gas", "is": "a molecule of CH₄O", "lengths_Å": {"H134–O119": 0.96}, "stiff_vibrations_per_cm": [1367, 1466, 1488, 1501, 2984, 3039, 3106, 3796], "bonded_neighbours_Å": {"O119": "H134 0.96, C118 1.42", "H134": "O119 0.96"}, "bader_charges_e": {"O119": -1.17, "H134": 0.61}, "homo_lumo_gap_eV": {"r²SCAN+rVV10": 6.38, "HSE06-D3(BJ)": 7.05}}, {"state": "the second leaving gas", "is": "a molecule of NH₃", "lengths_Å": {"H102–N133": 1.01}, "stiff_vibrations_per_cm": [1663, 1666, 3449, 3569, 3574], "bonded_neighbours_Å": {"H102": "N133 1.01", "N133": "H136 1.01, H102 1.01, H135 1.01"}, "bader_charges_e": {"H102": 0.42, "N133": -1.22}, "homo_lumo_gap_eV": {"r²SCAN+rVV10": 6.21, "HSE06-D3(BJ)": 6.75}}]}, "structures": {"about": "Positions in Å of the reacting groups and the atoms that hold them, with the vacuum along +z. The slab is periodic in its plane, so two bonded atoms may be printed a cell apart. The minima and saddles are r²SCAN+rVV10's.", "the surface before the step": "Si74 1.20 10.66 12.38; O98 1.44 11.35 13.84; H102 2.35 11.30 14.18", "the surface after the step": "Si74 1.14 10.59 12.33; O98 1.09 11.23 13.81; Si113 1.65 11.33 15.32; C114 0.30 11.01 16.52; H115 0.64 11.10 17.56; H116 -0.51 11.73 16.37; H117 -0.12 10.01 16.39; C123 3.13 13.31 16.46; O124 2.25 12.86 15.43; H125 4.12 12.87 16.32; H126 2.75 13.04 17.45; H127 3.20 14.39 16.39; C128 2.75 8.93 15.81; O129 2.93 10.33 15.54; H130 3.73 8.45 15.74; H131 2.09 8.47 15.07; H132 2.33 8.79 16.81"}, "run_times": ["search for the step's paths with the learned potential PET-MAD and D3(BJ) (136 atoms): 10,084 s on 16 vCPUs (AMD EPYC).", "first guesses at the step's saddles with the learned potential PET-MAD and D3(BJ) (136 atoms): 563 s on 16 vCPUs (AMD EPYC).", "searches for saddles and their ends with a learned potential, and not DFT, 3 runs (136 atoms): 28 to 520 s each on one shared H100.", "turning groups about their bonds, with no energies: 3 s on 4 vCPUs (AMD EPYC).", "relaxations with a learned potential, and not DFT, 2 runs (126 to 136 atoms): 35 to 72 s each on one shared H100.", "checks of the proposed structures with the learned potential PET-MAD and D3(BJ), 2 runs (136 atoms): 48 to 391 s each on 8 vCPUs (AMD EPYC).", "r²SCAN+rVV10 relaxation in VASP, with the learned potential PET-MAD choosing the steps, 9 runs (112 to 136 atoms): 395 to 1,004 s each on 32 vCPUs (AMD EPYC, Intel Xeon).", "r²SCAN+rVV10 single point in VASP, after a rough start in RPBE, 9 runs (112 to 136 atoms): 258 to 450 s each on 32 vCPUs (AMD EPYC, Intel Xeon).", "r²SCAN+rVV10 relaxation of a molecule in VASP, with the learned potential PET-MAD choosing the steps, 5 runs (4 to 20 atoms): 89 to 1,970 s each on 8 vCPUs (AMD EPYC, Intel Xeon).", "r²SCAN+rVV10 single point of a molecule in VASP, after a rough start in RPBE, 5 runs (4 to 20 atoms): 82 to 211 s each on 8 vCPUs (AMD EPYC, Intel Xeon).", "r²SCAN+rVV10 search for saddles and their ends in VASP, with the learned potential PET-MAD choosing the steps (136 atoms): 86,507 s on 32 vCPUs (Intel Xeon).", "search for the lowest product with the learned potential PET-MAD and D3(BJ) (136 atoms): 734 s on 16 vCPUs (AMD EPYC).", "rev-vdW-DF2 single point of a molecule in VASP, after a rough start in RPBE, 4 runs (4 to 20 atoms): 30 to 581 s each on 8 vCPUs (AMD EPYC, Intel Xeon).", "RPBE single point of a molecule in VASP, after a rough start in RPBE, 4 runs (4 to 20 atoms): 15 to 47 s each on 8 vCPUs (AMD EPYC, Intel Xeon).", "HSE06-D3(BJ) single point of a molecule in VASP, after a rough start in RPBE, 4 runs (4 to 20 atoms): 26 to 71 s each on 8 vCPUs (Intel Xeon).", "rev-vdW-DF2 single point in VASP, after a rough start in RPBE, 3 runs (112 to 136 atoms): 212 to 264 s each on 16 vCPUs (AMD EPYC, Intel Xeon).", "RPBE single point in VASP, after a rough start in RPBE, 3 runs (112 to 136 atoms): 156 to 220 s each on 16 vCPUs (AMD EPYC, Intel Xeon).", "HSE06-D3(BJ) single point in VASP, after a rough start in RPBE, 3 runs (112 to 136 atoms): 496 to 679 s each on 32 vCPUs (AMD EPYC, Intel Xeon).", "r²SCAN+rVV10 force constants by finite differences in VASP, 3 runs (112 to 136 atoms): 2,042 to 8,534 s each on 32 vCPUs (Intel Xeon).", "r²SCAN+rVV10 force constants by finite differences in VASP, 4 runs (4 to 20 atoms): 371 to 3,992 s each on 8 vCPUs (AMD EPYC, Intel Xeon)."]}